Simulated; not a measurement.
{"formula": "MgAuIn", "space_group": "P-62m", "property": "optical response and colour of a metal", "method": {"name": "r²SCAN", "program": "dft", "known_error": "In our tests on 21 metals, its reflectance near 633 nm missed the measured one by 4 percentage points in the median, but by 19 to 28 in copper, TiN and AuAl₂, and in an earlier test by 38 in VN."}, "notes": ["The spectrum is that of independent particles, without local fields or spin–orbit coupling. The free electrons' damping isn't calculated, but taken as 0.1 eV. The transitions between bands are smeared by 0.1 eV, and their lifetimes, which would smooth peaks and dips, are left out.", "A reflectance is a flat surface's at normal incidence, and the colour is that of its mirror reflection in daylight. They and ε are means over polarisations. The film is free-standing and has that mean ε, and the sunlight is AM1.5G. The sphere is far smaller than the wavelength, and a value for a range is a mean over photon energy. The dip is the lowest clear local minimum from 390 to 750 nm, and its place is only rough.", "r²SCAN puts the filled d bands of Au too high, so any transitions from them begin too low, in a true metal by some tenths of an eV.", "The lowest plasmon is taken as the first energy at which ε₁ rises through zero with an ε₂ under 2, or under 5 if that zero is sharp. The strongest peak of energy loss can lie far higher. Over 8 eV ε₁ often grazes zero, so the plasmon can be many eV wide, and another zero could have counted. Its energy hasn't been tested against measurement."], "values": {"unscreened_plasma_energy_of_free_electrons_eV": 5.91, "least_unscreened_plasma_energy_over_polarisations_eV": 5.76, "polarisation_of_plasmon_and_onset": "none, as they are those of the mean ε", "lowest_plasmon_eV": 11.0, "interband_onset_eV": null, "reflectance_percent": {"450 nm": 70, "550 nm": 66, "633 nm": 64, "650 nm": 64}, "permittivity_at_633_nm": {"ε1": -10, "ε2": 20}, "dip_in_reflectance": {"wavelength_nm": 640, "reflectance_percent": 64}, "interband_ε2": {"0.5 eV": 116, "0.75 eV": 69, "1 eV": 48, "1.25 eV": 31, "1.5 eV": 24, "2 eV": 20, "3 eV": 12, "5 eV": 2.9}, "plasmonic_quality_−ε1/ε2_at_633_nm": 0.51, "colour_CIELAB": {"L*": 85, "a*": 0, "b*": -4, "C*": 4}, "sunlight_absorbed_by_an_opaque_piece_percent": 26, "daylight_through_a_10_nm_film_percent": 19, "width_of_hyperbolic_range_eV": 0.0, "absorption_of_a_small_sphere_in_water_um2_per_um3": {"400 to 700 nm": 12, "700 to 1350 nm": 3.4}, "mean_interband_ε2_from_800_to_2500_nm": 53}, "structure": {"cell": {"a": 7.722, "c": 3.522}, "sites": [["Mg", "3f", 0.3836, 0, 0], ["Au", "1a", 0, 0, 0], ["Au", "2d", "1/3", "2/3", 0.5], ["In", "3g", 0.7163, 0, 0.5]], "relaxed_in": "r²SCAN", "starting_structure": "a calculated one from the Open Quantum Materials Database"}, "ground_state": {"method": "r²SCAN", "program": "dft", "energy_above_hull_meV_per_atom": 48, "magnetic_order": "none"}, "notes_on_the_results": {"notes": ["The free electrons' plasma energy is 5.91 eV (5.8 across c and 6.2 along c). With the transitions between bands, the lowest plasmon lies at 11.00 eV, where the mean ε₁ rises through zero and ε₂, with the free electrons' part, is 1.1.", "The mean ε₂ of the transitions between bands is already over 1 at 0.3 eV, the lowest energy that is looked at, so no onset is given. A clear window, in which it stays under 1 just above the plasmon, is looked for only where the plasmon lies under 5 eV.", "At 633 nm, by axis, ε is −3.7 + 19i across c and −23 + 21i along c. Depending on the polarisation, it reflects 57% across c and 77% along c, a contrast of 21 points by the unrounded values.", "The absorption of a small sphere of it in water has no strong, clear peak between 0.5 and 5 eV, but rises to 183 μm² per μm³ by 5 eV. The sphere's plasmon needs ε₁ near −3.5 and a small ε₂.", "The remaining notes are on the crystal's structure and ground state.", "The crystal lies 48 meV per atom above another structure of this formula, one from Alexandria in space group F-43m."]}, "run_times": {"this_property": ["r²SCAN single point with independent-particle optics (9 atoms, 432 k-points, 119 bands, k·p interpolation between the k-points): 82 s on 4 vCPUs (AMD EPYC)."]}}